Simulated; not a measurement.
{"formula": "In(SeO3)(OH)", "space_group": "P-1", "property": "orbital make-up of the electronic states", "method": {"name": "r²SCAN, with Löwdin's projections of the states", "program": "our DFT code", "known_error": "In our tests on 61 crystals, our DFT code and VASP agreed within 0.05 eV on a centre and 1 point on a share nine times in ten, but another choice of orbitals often changes a share by 10 to 60% of itself, and typically moves a centre by 0.1 eV, or by 0.3 for an early metal's d and 0.7 for a metal's p."}, "notes": ["Our DFT code projects the states on free atoms' orbitals, made orthogonal by Löwdin's method, and our own script averages over energy, so counts and shares are approximate.", "A shell's centre is the mean energy of the middle 80% of its filled states, over all its element's atoms, and its marks are the means around their 10% and 90% points. Its count includes its share of the bonds, so a formally empty shell has one too.", "What a shell has below the lowest energy that is counted, as in the 2s bands of N, O and F, is left out, so its count can be short.", "Energies are from the valence-band top, and states are counted down to −12 eV, or −17 for In 5s. A shell may have gaps between its marks, so its centre is a mean and needn't be a level. Weight in a distant band can pull a mark far out, and the centre too.", "The shares of the highest filled and the lowest empty state are means over any states that are degenerate with them. Those within 0.3 eV can differ, since a flatter band nearby can outweigh that state.", "The rest of the states lies in shells that aren't named, such as most elements' outer s, or in no orbital, as between the atoms.", "These states are calculated without spin–orbit coupling, which would split In 5p and Se 4p.", "The remaining notes are on the crystal's structure and ground state.", "The gap in r²SCAN is typically 20 to 30% too narrow, by our tests."], "caution": "The crystal's structure or ground state is in some doubt; see the notes after the results.", "values": {"filled_shells": {"In 5s": {"electrons_per_atom": 0.5, "centre_eV": -5.39, "lower_mark_eV": -7.7, "upper_mark_eV": -2.8}, "In 5p": {"electrons_per_atom": 0.8, "centre_eV": -3.69, "lower_mark_eV": -6.7, "upper_mark_eV": -1.2}, "H 1s": {"electrons_per_atom": 0.3, "centre_eV": -5.36, "lower_mark_eV": -6.2, "upper_mark_eV": -3.4}, "Se 4p": {"electrons_per_atom": 2.1, "centre_eV": -4.58, "lower_mark_eV": -6.4, "upper_mark_eV": -1.2}, "O 2p": {"electrons_per_atom": 4.9, "centre_eV": -2.5, "lower_mark_eV": -5.8, "upper_mark_eV": -0.6}}, "shares_within_0.3_eV_of_the_valence_band_top_percent": {"O 2p": 78, "Se 4p": 10, "In 5p": 1, "the rest": 11}, "shares_within_0.3_eV_of_the_conduction_band_bottom_percent": {"In 5s": 31, "Se 4p": 28, "O 2p": 17, "In 5p": 3, "H 1s": 1, "the rest": 20}, "shares_of_the_highest_filled_state_percent": {"O 2p": 75, "Se 4p": 12, "In 5p": 1, "the rest": 12}, "shares_of_the_lowest_empty_state_percent": {"In 5s": 41, "Se 4p": 20, "O 2p": 14, "H 1s": 3, "In 5p": 1, "the rest": 21}}, "structure": {"cell": {"a": 5.686, "b": 8.051, "c": 8.171, "alpha": 87.96, "beta": 79.69, "gamma": 83.1}, "sites": [["In", "2i", 0.1075, 0.0211, 0.1857], ["In", "2i", 0.308, 0.6853, 0.4862], ["H", "2i", 0.1564, 0.2393, 0.3918], ["H", "2i", 0.4873, 0.0792, 0.6972], ["Se", "2i", 0.102, 0.3596, 0.765], ["Se", "2i", 0.4285, 0.7297, 0.8817], ["O", "2i", 0.0082, 0.2146, 0.3598], ["O", "2i", 0.1432, 0.1565, 0.7074], ["O", "2i", 0.151, 0.5647, 0.3056], ["O", "2i", 0.1677, 0.8656, 0.959], ["O", "2i", 0.3269, 0.4367, 0.615], ["O", "2i", 0.3549, 0.8826, 0.3148], ["O", "2i", 0.36, 0.1806, 0.0469], ["O", "2i", 0.4737, 0.7852, 0.678]], "relaxed_in": "r²SCAN", "starting_structure": "a calculated one from the Materials Project"}, "ground_state": {"method": "r²SCAN", "program": "our DFT code", "energy_above_hull_meV_per_atom": 0, "magnetic_order": "none"}, "notes_on_the_results": {"notes": ["The remaining notes are on the crystal's structure and ground state.", "Learned potentials relaxed some other structures of this formula and put them higher, and DFT didn't calculate them, so one may still be lower."]}, "run_times": {"this_property": ["Our DFT code, r²SCAN single point with density of states (28 atoms, 60 k-points, 490-point k-mesh for the density of states): 65 s on 16 vCPUs (AMD EPYC)."]}}